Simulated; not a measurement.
{"formula": "Mo2P", "space_group": "P2_1/m", "property": "electric field gradients and quadrupole couplings", "method": {"name": "r²SCAN", "program": "dft", "known_error": "In our tests on 74 crystals, 83 quadrupole couplings of various elements lay typically 10% from the measured ones, and within 25% four times in five, though small ones can be far off."}, "notes": ["The gradients are for atoms at rest. Vzz is the tensor's principal value of largest size. A coupling is the size of eQVzz/h, for the isotope's tabulated quadrupole moment Q (Stone, IAEA, INDC(NDS)-0833, 2021). A site's number counts its element's sites in the structure's order."], "caution": "Some of these results are doubtful; see the notes after them.", "values": {"sites": {"Mo1": {"Vzz_1e21_V_per_m2": 5.31, "asymmetry": 0.16, "Vzz_axis": "along b", "isotope": "95Mo", "quadrupole_coupling_size_MHz": 2.83, "highest_NQR_line_MHz": 0.844}, "Mo2": {"Vzz_1e21_V_per_m2": -3.79, "asymmetry": 0.64, "Vzz_axis": "at 60° to its shortest bond (to P)", "isotope": "95Mo", "quadrupole_coupling_size_MHz": 2.02, "highest_NQR_line_MHz": 0.566}, "P": {"Vzz_1e21_V_per_m2": 1.13, "asymmetry": 0.96}}}, "structure": {"cell": {"a": 4.709, "b": 3.173, "c": 6.314, "beta": 109.49}, "sites": [["Mo", "2e", 0.1947, 0.25, 0.4316], ["Mo", "2e", 0.1947, 0.25, 0.9174], ["P", "2e", 0.6106, 0.25, 0.7779]], "relaxed_in": "r²SCAN", "starting_structure": "a calculated one from the Open Quantum Materials Database"}, "ground_state": {"method": "r²SCAN", "program": "dft", "energy_above_hull_meV_per_atom": 12, "magnetic_order": "none"}, "notes_on_the_results": {"notes": ["By Löwdin's projections, Mo1's d orbitals hold 5.37 electrons, and dxy + dx²−y² − (dxz + dyz)/2 − dz² is +0.12, with z along the axis of Vzz; Mo2's d orbitals hold 5.41 electrons, and dxy + dx²−y² − (dxz + dyz)/2 − dz² is −0.05, with z along the axis of Vzz. These counts move charge from anions to cations, so they compare only between sites with like neighbours, and to about 0.03 electron. A positive imbalance makes Vzz more positive, but uneven p orbitals, which aren't counted, often outweigh it.", "At P, a coarser mesh of k-points may change the gradient by up to a quarter, or by 0.04 × 10²¹ V/m² where it is small.", "Where the asymmetry is near 1, Vzz's sign and axis say little."]}, "run_times": {"this_property": ["r²SCAN single point with electric field gradients, 2 runs (6 atoms): 12 s (2,100 k-points) and 16 s (4,290 k-points) on 16 vCPUs (AMD EPYC).", "r²SCAN single point (6 atoms, 972 k-points): 23 s on 4 vCPUs (AMD EPYC).", "Together these used 9.0 vCPU-minutes."]}}